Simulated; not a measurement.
{"formula": "Eu2Cu(SO4)2(TeO3)2", "space_group": "P-1", "property": "orbital make-up of the electronic states", "method": {"name": "r²SCAN+U (U = 3 eV on Cu), with Löwdin's projections of the states", "program": "our DFT code", "known_error": "In our tests on eleven compounds of Cr to Ni, VASP's U, which acts on other orbitals than our DFT code's, gave the d states 1 to 9 points more of the valence edge, in one made the lowest empty state another band's, and moved the d states' centre up by up to 0.4 eV and the anion's p down by up to 0.6 in the five where those were compared, while another choice of orbitals often changes a share by 10 to 60% of itself."}, "notes": ["Our DFT code projects the states on free atoms' orbitals, made orthogonal by Löwdin's method, and our own script averages over energy, so counts and shares are approximate.", "A shell's centre is the mean energy of the middle 80% of its filled states, over all its element's atoms, and its marks are the means around their 10% and 90% points. Its count includes its share of the bonds, so a formally empty shell has one too.", "What a shell has below the lowest energy that is counted, as in the 2s bands of N, O and F, is left out, so its count can be short.", "Energies are from the valence-band top, and states are counted down to −12 eV, or −17 for Te 5s. A shell may have gaps between its marks, so its centre is a mean and needn't be a level. Weight in a distant band can pull a mark far out, and the centre too.", "The U lowers the filled states of the shell that it acts on and raises the empty ones, so these figures depend on its size.", "The shares of the highest filled and the lowest empty state are means over any states that are degenerate with them. Those within 0.3 eV can differ, since a flatter band nearby can outweigh that state.", "The rest of the states lies in shells that aren't named, such as most elements' outer s, or in no orbital, as between the atoms. Most metals' empty p shells aren't projected on, so their neighbours' counts and shares take in part of that weight.", "The d shell of Eu is wide enough to take in part of the neighbours' states, so its weight in the filled states can be too high.", "These states are calculated without spin–orbit coupling, which would split Eu 4f and Te 5p.", "The remaining notes are on the crystal's structure and ground state.", "r²SCAN puts Eu's filled 4f levels too high, which narrows the gap of a compound of divalent Eu or closes it, and its volume can be 5% too small. It also binds trivalent Eu too weakly, by about 0.6 eV for each Eu atom beyond its usual error, in our test against measurement.", "Beside the open 4f shell of trivalent Ce, Eu or Yb, the gap in r²SCAN+U usually opens at the 4f levels, and was 4 to 8 times too narrow in our tests on five oxides.", "r²SCAN+U can choose the wrong magnetic order, or give one to a crystal that really has none."], "caution": "The crystal's structure or ground state is in some doubt; see the notes after the results.", "structure": {"cell": {"a": 5.213, "b": 7.978, "c": 8.22, "alpha": 61.88, "beta": 74.32, "gamma": 85.3}, "sites": [["Eu", "2i", 0.0668, 0.2518, 0.5174], ["Cu", "1a", 0, 0, 0], ["Te", "2i", 0.4922, 0.7317, 0.1511], ["S", "2i", 0.2567, 0.7467, 0.7543], ["O", "2i", 0.1461, 0.5864, 0.745], ["O", "2i", 0.1376, 0.7472, 0.9367], ["O", "2i", 0.1868, 0.9205, 0.5937], ["O", "2i", 0.2552, 0.9287, 0.153], ["O", "2i", 0.2624, 0.5628, 0.3872], ["O", "2i", 0.2678, 0.1851, 0.7625], ["O", "2i", 0.4519, 0.265, 0.2761]], "relaxed_in": "r²SCAN+U (U = 3 eV on Cu)", "starting_structure": "a measured one from the Crystallography Open Database"}, "values": {"filled_shells": {"Eu 5d": {"electrons_per_atom": 1.1, "centre_eV": -3.73, "lower_mark_eV": -7.5, "upper_mark_eV": -1.2}, "Eu 4f": {"electrons_per_atom": 6.2, "centre_eV": -1.16, "lower_mark_eV": -1.9, "upper_mark_eV": -0.5}, "Cu 3d": {"electrons_per_atom": 9.2, "centre_eV": -3.05, "lower_mark_eV": -5.3, "upper_mark_eV": -0.9}, "Te 5s": {"electrons_per_atom": 1.4, "centre_eV": -8.03, "lower_mark_eV": -9.8, "upper_mark_eV": -1.1}, "Te 5p": {"electrons_per_atom": 1.9, "centre_eV": -4.06, "lower_mark_eV": -5.8, "upper_mark_eV": -1.1}, "S 3p": {"electrons_per_atom": 1.2, "centre_eV": -6.58, "lower_mark_eV": -7.0, "upper_mark_eV": -4.5}, "O 2p": {"electrons_per_atom": 4.9, "centre_eV": -2.95, "lower_mark_eV": -6.7, "upper_mark_eV": -0.8}}, "shares_within_0.3_eV_of_the_valence_band_top_percent": {"O 2p": 68, "Cu 3d": 22, "Eu 4f": 6, "Eu 5d": 1, "Te 5p": 1, "the rest": 3}, "shares_within_0.3_eV_of_the_conduction_band_bottom_percent": {"Eu 4f": 83, "O 2p": 13, "Te 5p": 1, "Eu 5d": 1, "the rest": 1}, "shares_of_the_highest_filled_state_percent": {"O 2p": 69, "Cu 3d": 16, "Eu 4f": 12, "the rest": 3}, "shares_of_the_lowest_empty_state_percent": {"Eu 4f": 92, "O 2p": 6, "Te 5p": 1, "the rest": 2}, "other_spins_edge_below_the_valence_band_top_eV": 0.2, "other_spins_edge_above_the_conduction_band_bottom_eV": 2.19, "top_and_bottom_have_opposite_spins": false}, "ground_state": {"method": "r²SCAN+U", "program": "our DFT code", "energy_above_hull_meV_per_atom": 0, "magnetic_order": "ferromagnetic", "kind_of_order_is_decided_in_this_method": false}, "notes_on_the_results": {"notes": ["The remaining notes are on the crystal's structure and ground state.", "Its Eu has a moment of about 6 μB, which marks it as trivalent, or nearly so. The real trivalent ion has no moment in its ground state, since its orbital moment, which is left out here, cancels its spin. r²SCAN+U also puts its one empty majority-spin 4f level at or just above the Fermi level, which closes any real gap or makes it far too narrow.", "The magnetic order is undecided, since the lowest states are too close to rank with confidence.", "The electrons with a U may settle in several states, and this is the lowest that a search found in this cell."]}, "run_times": {"this_property": ["Our DFT code, r²SCAN+U single point with density of states (21 atoms, 120 k-points, 704-point k-mesh for the density of states, spin-polarised): 5.2 min on 16 vCPUs (AMD EPYC)."]}}